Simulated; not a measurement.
{"material": "amorphous SiO₂/largely crystalline HfO₂ with an oxide layer of 50% Ge and 50% Nb", "family": "dipole layers between amorphous silica and largely crystalline hafnia", "design": {"dopant": "Nb", "codopant": "Ge", "share": 50}, "added_cations_1e14_per_cm2": {"Ge": 3.63, "Nb": 3.63}, "method": "Learned potentials made this structure. NEP89 quenched the two films, and PET-MAD relaxed them, and then, with every mass set to 25 u, melted the middle of the stack at 5000 K, held it at 3200 K for 4.5 ps, cooled it to 1400 K in 9 ps and then to 100 K, and relaxed it. r²SCAN at 500 eV (PAW, Γ point, dipole correction) then relaxed it for up to 12 steps, towards 0.12 eV/Å. Atoms tagged 0 stayed where the potentials put them, and those tagged 2 moved as one body. The undoped stacks' and crystalline oxides' values were calculated beforehand in the DFT code, with the same PAW files. A threshold shift is the vacuum step of a blank, which is the same stack with a layer of HfO₂, less this stack's.", "check_against_measurements": "This method missed its check: for six elements, differences between mean shifts were 0.32 V off, where 0.25 was allowed and predicting no change gives 0.44. That supports a large change's direction, and not its size. The other quantities are unchecked. No measured shift was compared for Ge. No measured shift was compared for Nb.", "limits": "There is no silicon channel, gate metal or fixed charge, and the layer was put at the interface by hand. The potentials have no explicit long-range electrostatics. PET-MAD's energies favour large dipoles more than r²SCAN's do, so it probably exaggerates differences between layers. The slab's free faces can set its gap. The melt's height is fixed by an assumed volume for each oxide, which the added thickness mostly repeats.", "note": "This is one small glass. Its step scatters from glass to glass by 0.6 to 1.2 V, depending on the layer, so only the mean of many is a prediction. A state's shares are as the DFT code divides it among the atoms, and another division would give other shares.", "zero_of_the_shifts": "The blank only adds HfO₂ to HfO₂, which should shift nothing, yet its vacuum step lies 0.26 ± 0.05 V from that of the stack with no layer, for an unknown cause. So the zero of these shifts is unsure by about that much, and those from the blank were mostly more negative than the measured ones. This layer's mean shift is negative from the blank and positive from the stack with no layer, so the calculation doesn't show which way it moves a threshold.", "threshold_shift_of_all_cells_V": {"mean": -0.135, "standard_error": 0.064, "cells": 125, "mean_from_the_stack_with_no_layer": 0.124}, "r2SCAN": {"vacuum_step_hafnia_less_silica_eV": -2.024, "slab_gap_eV": 3.376, "highest_filled_state_shares": {"O": 0.96, "Si": 0.03, "Hf": 0.0, "Ge": 0.0, "Nb": 0.01}, "lowest_empty_state_shares": {"O": 0.32, "Si": 0.0, "Hf": 0.03, "Ge": 0.01, "Nb": 0.64}, "threshold_shift_V": 0.998, "largest_force_left_eV_per_angstrom": 0.095, "dopants": {"Ge": {"effective_coordination_number": 3.98, "oxygen_bond_angstrom": 1.754, "share_of_its_oxygens_on_Si": 0.31, "share_of_its_oxygens_on_Hf": 0.75}, "Nb": {"effective_coordination_number": 4.7, "oxygen_bond_angstrom": 1.928, "share_of_its_oxygens_on_Si": 0.22, "share_of_its_oxygens_on_Hf": 0.61}}, "Si_O_Si_bridges": 44, "oxygens_on_one_Si": 9, "O_O_bonds": 0}, "structure_from_the_learned_potentials": {"cell_angstrom": [10.5, 10.5, 29.0], "elements": "O Si O Si O O O O O O Si O Si O O O O Si O Si O O O Si O O Si O O O O Si Si Si O O Si O Si O O O O O O O Si Si Si O Si O Si Si O Si O O O O Si O Si Si O O O O O O Si O O Hf O O O O O O O Hf O O Hf O O Hf Hf Hf Hf O O O O O Hf O O O O O Hf O Hf Hf Hf O Hf O Hf Hf O O O Hf O Hf Hf O O O O Hf O O O O O O Hf O O Hf O O Hf O O Hf Hf O O O O O O O Ge O Nb Nb Nb Ge Nb O O O O O O O O O O O O Ge Ge O", "tags": "10001100010110110101101110011001111100011100111000100111100001000000010011211212221112221112221121211221212112211211211221221222211222112112221111111111111111111111111111", "positions_angstrom": [[3.104, 2.788, 11.856], [8.499, 0.38, 6.257], [6.005, 5.307, 7.85], [9.253, 5.872, 6.792], [7.131, 2.359, 11.873], [6.902, 3.874, 9.847], [2.183, 1.842, 8.038], [8.112, 10.235, 7.7], [0.698, 2.908, 6.118], [6.266, 8.978, 9.188], [9.8, 2.844, 6.965], [9.56, 5.299, 10.022], [1.024, 2.289, 9.113], [5.594, 0.103, 7.231], [9.507, 5.805, 14.407], [9.247, 1.039, 10.956], [1.512, 9.627, 7.707], [6.159, 7.673, 10.14], [10.091, 1.973, 8.301], [8.854, 6.697, 9.64], [4.326, 3.817, 9.568], [7.318, 10.379, 5.245], [6.855, 0.914, 9.667], [3.874, 4.062, 11.119], [6.327, 7.945, 11.736], [7.854, 5.862, 5.96], [1.434, 7.113, 5.943], [0.465, 9.509, 11.438], [2.596, 8.069, 9.69], [1.994, 0.681, 5.678], [9.397, 4.352, 7.331], [10.492, 8.004, 11.868], [0.251, 0.586, 11.328], [2.418, 1.67, 12.866], [8.02, 3.952, 16.611], [4.757, 6.914, 10.062], [5.011, 2.874, 6.042], [5.503, 6.865, 5.742], [4.252, 7.87, 5.75], [7.265, 6.577, 9.794], [0.78, 6.58, 11.392], [1.225, 1.115, 10.173], [9.069, 6.907, 8.056], [4.816, 9.271, 5.034], [9.325, 7.895, 10.606], [2.972, 5.45, 11.099], [6.797, 3.888, 11.485], [2.5, 8.381, 8.098], [2.096, 2.129, 6.434], [8.59, 2.023, 6.235], [3.323, 7.085, 10.814], [5.71, 4.23, 5.461], [5.738, 3.947, 8.726], [0.426, 5.0, 10.832], [1.1, 3.803, 9.822], [7.64, 1.047, 11.1], [3.076, 0.139, 12.94], [1.685, 7.072, 7.562], [0.053, 6.23, 5.824], [9.991, 10.393, 5.951], [1.025, 9.971, 6.177], [5.28, 4.292, 11.923], [6.66, 10.376, 8.413], [6.28, 5.552, 6.248], [3.852, 8.416, 7.217], [5.303, 1.534, 5.16], [3.381, 3.003, 6.008], [5.571, 2.79, 7.587], [1.128, 8.597, 5.348], [0.832, 1.378, 12.623], [5.718, 0.02, 5.608], [2.946, 6.941, 5.257], [3.206, 2.946, 19.092], [8.99, 2.203, 15.938], [6.35, 9.232, 22.146], [0.12, 4.21, 12.213], [1.037, 0.016, 20.344], [6.348, 3.986, 22.147], [0.162, 1.085, 15.81], [8.1, 3.66, 23.958], [8.1, 8.911, 23.959], [4.598, 5.1, 22.441], [2.768, 8.273, 17.958], [10.418, 8.065, 16.206], [9.822, 1.118, 19.738], [9.849, 9.234, 22.143], [1.106, 1.217, 23.906], [8.098, 10.349, 22.433], [1.347, 4.069, 18.736], [2.643, 1.138, 19.788], [8.253, 3.91, 18.761], [9.852, 1.259, 21.952], [4.6, 1.217, 23.905], [2.846, 3.987, 22.148], [9.955, 5.007, 18.492], [6.794, 10.453, 18.264], [4.6, 10.348, 22.434], [6.634, 5.198, 18.263], [1.097, 3.658, 23.966], [4.555, 7.737, 20.051], [5.479, 7.308, 17.531], [6.349, 6.51, 21.956], [2.848, 7.764, 23.537], [8.097, 5.362, 20.314], [2.848, 2.511, 23.533], [4.584, 4.186, 18.399], [9.849, 2.513, 23.534], [2.912, 5.432, 18.369], [1.147, 9.15, 17.34], [1.094, 8.911, 23.96], [1.099, 5.098, 22.44], [9.854, 6.554, 19.87], [9.714, 10.04, 18.255], [2.851, 1.264, 21.946], [8.134, 10.461, 20.344], [2.714, 7.11, 19.521], [4.595, 3.658, 23.961], [6.171, 6.717, 19.766], [8.908, 7.543, 15.094], [9.852, 3.983, 22.147], [8.092, 1.221, 23.903], [1.14, 5.488, 20.311], [1.105, 6.47, 23.91], [1.098, 10.35, 22.432], [4.144, 7.917, 14.826], [2.854, 6.514, 21.953], [2.847, 9.238, 22.151], [9.848, 6.509, 21.956], [8.101, 6.469, 23.911], [7.789, 8.511, 16.688], [6.505, 1.162, 19.922], [6.347, 1.26, 21.947], [4.6, 8.907, 23.959], [6.35, 7.761, 23.538], [1.966, 0.563, 17.901], [0.858, 2.518, 19.869], [9.849, 7.766, 23.535], [4.95, 5.086, 20.175], [5.975, 2.463, 18.408], [6.347, 2.512, 23.531], [8.101, 5.099, 22.438], [4.599, 6.467, 23.915], [5.27, 9.865, 16.221], [4.556, 0.459, 20.178], [1.498, 3.209, 16.891], [0.674, 7.845, 19.2], [3.375, 7.91, 12.196], [9.35, 2.281, 17.997], [6.636, 5.022, 16.424], [4.046, 1.713, 16.547], [5.688, 8.035, 15.887], [5.717, 1.042, 16.825], [1.956, 1.584, 16.111], [8.152, 9.216, 18.24], [2.699, 8.917, 13.764], [5.055, 4.358, 16.403], [9.156, 8.187, 13.025], [2.49, 2.199, 14.401], [7.824, 4.825, 12.326], [7.303, 10.406, 12.184], [6.986, 6.382, 15.435], [8.061, 7.802, 19.346], [9.157, 3.048, 14.224], [2.151, 9.794, 15.496], [7.106, 8.604, 14.371], [8.092, 2.498, 20.152], [1.067, 8.156, 13.377], [9.272, 4.494, 13.293], [7.468, 8.784, 12.682], [7.141, 1.452, 15.725]]}, "structure_after_r2SCAN": {"cell_angstrom": [10.5, 10.5, 29.0], "elements": "O Si O Si O O O O O O Si O Si O O O O Si O Si O O O Si O O Si O O O O Si Si Si O O Si O Si O O O O O O O Si Si Si O Si O Si Si O Si O O O O Si O Si Si O O O O O O Si O O Hf O O O O O O O Hf O O Hf O O Hf Hf Hf Hf O O O O O Hf O O O O O Hf O Hf Hf Hf O Hf O Hf Hf O O O Hf O Hf Hf O O O O Hf O O O O O O Hf O O Hf O O Hf O O Hf Hf O O O O O O O Ge O Nb Nb Nb Ge Nb O O O O O O O O O O O O Ge Ge O", "tags": "10001100010110110101101110011001111100011100111000100111100001000000010011211212221112221112221121211221212112211211211221221222211222112112221111111111111111111111111111", "positions_angstrom": [[3.121, 2.736, 11.779], [8.499, 0.38, 6.257], [6.005, 5.307, 7.85], [9.253, 5.872, 6.792], [7.001, 2.287, 11.895], [6.896, 3.818, 9.847], [2.183, 1.842, 8.038], [8.112, 10.235, 7.7], [0.698, 2.908, 6.118], [6.271, 8.929, 9.094], [9.8, 2.844, 6.965], [9.52, 5.256, 10.015], [1.022, 2.285, 9.097], [5.594, 0.103, 7.231], [9.448, 5.632, 14.423], [9.236, 1.217, 10.93], [1.512, 9.627, 7.707], [6.132, 7.645, 10.054], [10.091, 1.973, 8.301], [8.816, 6.65, 9.621], [4.323, 3.824, 9.547], [7.318, 10.379, 5.245], [6.834, 0.855, 9.705], [3.87, 4.04, 11.094], [6.267, 8.01, 11.633], [7.854, 5.862, 5.96], [1.434, 7.113, 5.943], [0.29, 9.544, 11.397], [2.591, 8.077, 9.686], [1.994, 0.681, 5.678], [9.397, 4.352, 7.331], [10.467, 7.986, 11.785], [0.197, 0.626, 11.292], [2.449, 1.595, 12.761], [7.852, 3.747, 16.36], [4.737, 6.87, 9.971], [5.011, 2.874, 6.042], [5.503, 6.865, 5.742], [4.252, 7.87, 5.75], [7.234, 6.523, 9.791], [0.789, 6.596, 11.244], [1.212, 1.107, 10.151], [9.069, 6.907, 8.056], [4.816, 9.271, 5.034], [9.264, 7.867, 10.571], [2.965, 5.42, 11.075], [6.765, 3.829, 11.48], [2.5, 8.381, 8.098], [2.096, 2.129, 6.434], [8.59, 2.023, 6.235], [3.32, 7.034, 10.745], [5.71, 4.23, 5.461], [5.738, 3.947, 8.726], [0.425, 4.997, 10.772], [1.107, 3.808, 9.778], [7.643, 1.037, 11.114], [3.084, 0.055, 12.778], [1.685, 7.072, 7.562], [0.053, 6.23, 5.824], [9.991, 10.393, 5.951], [1.025, 9.971, 6.177], [5.265, 4.287, 11.912], [6.66, 10.376, 8.413], [6.28, 5.552, 6.248], [3.852, 8.416, 7.217], [5.303, 1.534, 5.16], [3.381, 3.003, 6.008], [5.571, 2.79, 7.587], [1.128, 8.597, 5.348], [0.845, 1.363, 12.583], [5.718, 0.02, 5.608], [2.946, 6.941, 5.257], [3.01, 2.748, 18.874], [8.914, 2.005, 15.72], [6.128, 8.995, 21.879], [0.176, 4.248, 12.186], [0.837, -0.206, 20.09], [6.125, 3.748, 21.88], [0.014, 0.799, 15.557], [7.878, 3.422, 23.691], [7.877, 8.673, 23.692], [4.375, 4.862, 22.174], [2.585, 8.044, 17.782], [10.363, 7.954, 15.977], [9.643, 0.94, 19.502], [9.626, 8.996, 21.876], [0.884, 0.98, 23.639], [7.876, 10.111, 22.166], [1.113, 3.825, 18.432], [2.453, 0.948, 19.544], [7.983, 3.667, 18.516], [9.629, 1.021, 21.685], [4.378, 0.98, 23.638], [2.624, 3.749, 21.881], [9.715, 4.776, 18.237], [6.562, 10.268, 18.007], [4.378, 10.11, 22.167], [6.402, 5.001, 17.975], [0.875, 3.42, 23.699], [4.308, 7.47, 19.852], [5.371, 7.234, 17.41], [6.127, 6.272, 21.689], [2.626, 7.526, 23.27], [7.87, 5.115, 20.049], [2.626, 2.273, 23.266], [4.359, 3.951, 18.09], [9.627, 2.275, 23.267], [2.681, 5.194, 18.065], [0.947, 8.947, 17.275], [0.872, 8.673, 23.693], [0.876, 4.86, 22.173], [9.622, 6.301, 19.607], [9.526, 9.856, 18.068], [2.629, 1.026, 21.679], [7.899, 10.205, 20.039], [2.496, 6.819, 19.294], [4.372, 3.42, 23.694], [5.94, 6.507, 19.48], [8.802, 7.385, 14.999], [9.63, 3.745, 21.88], [7.87, 0.983, 23.636], [0.924, 5.266, 20.049], [0.883, 6.232, 23.643], [0.875, 10.112, 22.166], [4.029, 7.74, 14.73], [2.631, 6.276, 21.686], [2.625, 9.0, 21.884], [9.626, 6.272, 21.689], [7.878, 6.232, 23.644], [7.688, 8.291, 16.593], [6.288, 0.977, 19.661], [6.125, 1.022, 21.68], [4.378, 8.669, 23.692], [6.128, 7.524, 23.271], [1.764, 0.348, 17.714], [0.68, 2.308, 19.646], [9.627, 7.528, 23.268], [4.726, 4.851, 19.879], [5.894, 2.33, 18.178], [6.125, 2.274, 23.264], [7.878, 4.862, 22.171], [4.377, 6.229, 23.648], [5.215, 9.741, 15.834], [4.361, 0.256, 19.934], [1.253, 2.916, 16.665], [0.441, 7.618, 18.95], [3.432, 7.849, 12.127], [9.185, 2.097, 17.784], [6.456, 4.779, 16.147], [3.902, 1.507, 16.508], [5.603, 7.859, 15.719], [5.61, 0.865, 16.548], [1.825, 1.268, 15.869], [7.952, 9.05, 18.155], [2.708, 8.843, 13.628], [4.876, 4.113, 16.098], [9.146, 8.024, 12.969], [2.555, 2.064, 14.309], [7.831, 4.74, 12.29], [7.518, 10.355, 12.202], [6.808, 6.201, 15.246], [7.856, 7.585, 19.196], [9.186, 2.882, 14.04], [2.137, 9.769, 15.332], [7.055, 8.451, 14.244], [7.913, 2.261, 19.939], [1.079, 8.136, 13.216], [9.289, 4.391, 13.23], [7.499, 8.697, 12.579], [7.068, 1.286, 15.478]]}, "run_times": ["melt and quench of 2 cells with the learned potential PET-MAD, 64 runs (170 atoms): 2,487 to 5,472 s each on 4 vCPUs (AMD EPYC, Intel Xeon).", "r²SCAN relaxation, 128 runs (170 atoms): 121 to 1,749 s each on 16 vCPUs (AMD EPYC, Intel Xeon).", "HSE06 single point, 4 runs (170 atoms): 461 to 986 s each on 16 vCPUs (AMD EPYC, Intel Xeon)."]}